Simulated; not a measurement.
{"formula": "YZnAsO", "space_group": "P4/nmm", "property": "spin–orbit splittings at the band edges", "method": {"name": "r²SCAN with spin–orbit coupling", "program": "dft", "known_error": "In our tests on 11 semiconductors with no atom heavier than tellurium, r²SCAN's split-off energies were typically 5% under the measured ones (in Carrier and Wei, arXiv:cond-mat/0403409), while its gaps are usually too narrow, and its spin splittings have had only one test against measurement (Sakano et al., arXiv:1205.3005)."}, "notes": ["The bands, and so the gap, were made self-consistent with spin–orbit coupling, with no atom moved.", "The crystal has an inversion, which with time reversal keeps every level twofold, so no band's spins are split.", "The remaining notes are on the crystal's structure and ground state.", "The gap in r²SCAN is typically 20 to 30% too narrow, by our tests."], "structure": {"origin_choice": 2, "cell": {"a": 3.938, "c": 8.879}, "sites": [["Y", "2c", 0.25, 0.25, 0.3782], ["Zn", "2a", 0.75, 0.25, 0], ["As", "2c", 0.25, 0.25, 0.8197], ["O", "2b", 0.75, 0.25, 0.5]], "relaxed_in": "r²SCAN", "starting_structure": "a calculated one from the Materials Project"}, "values": {"r²SCAN_gap_without_the_coupling_eV": 1.61, "r²SCAN_gap_with_the_coupling_eV": 1.53, "valence_top_at": "Γ", "conduction_bottom_at": "Γ", "valence_spin_splitting_meV": 0, "valence_spin_splitting_coefficient_α_eV_Å": 0, "conduction_spin_splitting_meV": 0, "conduction_spin_splitting_coefficient_α_eV_Å": 0}, "measured": ["Measured: band gap 1.9 eV (optical)."], "ground_state": {"method": "r²SCAN", "program": "dft", "energy_above_hull_meV_per_atom": 0, "magnetic_order": "none"}, "notes_on_the_results": {"notes": ["Without the coupling, neither edge is a threefold level that lies clear of the other bands, so no split-off energy is given."]}, "run_times": {"this_property": ["r²SCAN+SOC single point with band energies (8 atoms, 64 k-points, with a search for the band edges): 47 s on 16 vCPUs (AMD EPYC)."]}}